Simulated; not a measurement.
{"reaction": "[ZrF₃(H₂O)₅]⁺ + F⁻ ⇌ [ZrF₄(H₂O)₄] + H₂O", "what": "Binding of F⁻, to give Zr(IV) with 4 × fluoride, at a net charge of 0", "ligand": {"name": "fluoride", "as_a_neutral_molecule": "HF", "SMILES_without_its_movable_protons,_and_with_its_donors_numbered": "[F-:1]"}, "about": "An equilibrium in water at 25 °C and infinite dilution, of the sort that decides what wet etches, cleans and polishes dissolve and keep in solution. A complex here has one central atom, and is given in its lowest form found, with whatever number of bound waters that has. Ions and ligands are crossed to fill series, so many of these species would really precipitate, polymerise or react further, or form too slowly to be seen, and none of that is considered.", "series": ["Binding of F⁻, to give M(IV) with 4 × fluoride, at a net charge of 0", "Binding of L, with a charge of −1, to give Zr(IV) with 4 × L, at a net charge of 0", "Binding of F⁻, to give Zr(IV) with n × fluoride, at a net charge of +4 − n"], "method": {"solvent": "There are two models of the water, both inside a continuum. The fuller one gives each solute 12 explicit outer waters, beyond any that are bound to its centre. The other has no outer waters. The continuum has no hydrogen bonds, and hydrates small or highly charged ions too weakly, so without outer waters a reaction that neutralises charge is often too favourable by many powers of ten.", "structures": "The learned potential OrbMol-v2, with a cheap continuum and corrections from DFT, searched the number of bound waters, the donors, the protons' places, the shape and the conformation. The lowest forms were then relaxed in B3LYP-D4 by PySCF, in C-PCM water with SMD's radii, with def2-SVP on H to F, def2-TZVP on heavier atoms (less the main groups' f functions), and diffuse functions on N, chalcogens and halogens. They were ranked by their free energy in ωB97M-V, the main method, less 8 kJ/mol for each bound water, which is our estimate of its gain from outer waters. The lowest was given outer waters, as were any close second and any likely form with one or two more bound waters, which may last only among outer ones. The lowest of those was then taken, by that method and the potential's vibrations, or by DFT's own where those were in doubt. It's used in every method. The model with no outer waters uses the form from which that cluster was begun, which needn't be its own lowest. Except under its clusters, a species is described below as it is with no outer waters.", "outer_waters": "The learned potential searched about 250 arrangements of the outer waters on that form, and B3LYP-D4 relaxed the whole of the likeliest cluster in which the solute keeps its protons and ligands. Its vibrations are from one-sided differences of DFT's forces, less the potential's estimate of their anharmonic error. A solute X has the chemical potential of X(H₂O)₁₂, less that of (H₂O)₁₂ at a twelfth of the liquid's concentration. One minimum so stands for the liquid's many arrangements. Bound waters may come off as it relaxes, which leaves more than 12 outer ones, and those further ones are subtracted at water's own chemical potential. The solute's conformation isn't searched again among the waters, so it may keep an inner hydrogen bond that they would really open. A free ligand, or an ion with only water's ligands, usually has the mean of two or three independent searches. Any CCSD(T) value with outer waters is ωB97M-V's, plus what CCSD(T) changes in the reaction without them, in which each proton is for this counted as H₃O⁺ less H₂O. There is none if a species has another form among the waters.", "free_energies": "All methods share the terms for nuclear motion: a rigid rotor with B3LYP-D4's unscaled harmonic vibrations, from differences of its forces, with Grimme's free-rotor entropy for modes under about 100 cm⁻¹. Small imaginary wavenumbers, which waters' nearly free turns often give, count as real. The terms include the spin's multiplicity and the symmetry number, which for a complex and its clusters is that of its donors on the nearest ideal polyhedron, halved if it's chiral and its ligand isn't. A linear complex has the whole molecule's, if that is larger. Other forms, conformers and orbital degeneracy aren't counted. Solutes are at 1 mol/L, and water is the pure liquid.", "stand_ins": "So it searched again, with a closed-shell element standing in for the centre, for the outer waters of [ZrF₃(H₂O)₅]⁺, and for the outer waters of [ZrF₄(H₂O)₄]. DFT relaxed both results with the real element, and the second was taken if it was clearly lower or a new form.", "energies": "Final energies are single points by PySCF, in the def2-TZVPD basis with density fitting, in SMD's continuum of water at 25 °C, with SMD18's radii for Br and I and at least 2 Å for each metal. Elements past Kr have def2's scalar-relativistic core potentials, and there is no other relativity, no spin–orbit coupling and no counterpoise correction. The second continuum is C-PCM, with 1.2 times the van der Waals radii (1.32 Å for H, and at least 2.4 Å for metals) and no surface tensions. The values in a vacuum are on the same structures. There most ions with two or more negative charges don't bind their last electrons, which only the basis holds in. CCSD(T) is a composite estimate of its basis limit in a vacuum, with ωB97M-V's solvation energy added: Hartree–Fock in quadruple zeta, MP2's correlation extrapolated from triple and quadruple zeta (both by PySCF), and Psi4's DLPNO-CCSD(T) less its local MP2 in triple zeta, with its normal cut-offs, but for a tight one on pairs and looser ones on triples. The bases are jun-cc-pV(n+d)Z for H, B to F and Al to Cl, cc-pwCVnZ for the d block, and aug-cc-pwCVnZ less its highest diffuse shell for the heavier p block, with core potentials from Cu on. The d block's outer cores and the heavier p block's d shells are correlated, and other cores are frozen. On 14 small reactions of ours, the local approximation was 0.014 eV (0.6% of their mean size) from canonical CCSD(T) on average, and at most 0.04 eV (3%), and bound every complex a little too weakly. ", "water": "With outer waters, a water molecule's chemical potential is the step from (H₂O)₁₂ to (H₂O)₁₃, by the means of about 16 searches of each. Without them, it's that of one molecule in the continuum, at 55.34 mol/L.", "properties": "Charges, spins and Wiberg's bond orders are of ωB97M-V's orbitals in SMD, in intrinsic atomic orbitals that are built on the free atoms' Hartree–Fock orbitals. The frontier levels are that calculation's too, where the lowest empty one is often a diffuse state, and the dipole is about the centre of mass.", "tests": "Of 464 species that were searched again with twice the starts, 13 came out over 14 kJ/mol lower with outer waters, which is 2.5 powers of ten in a constant, and 13 as much higher. The largest fall was 25 kJ/mol. Of 925 searches of outer waters on ions that had several, 1 ended over 25 kJ/mol above their middle one, or the lower of two. Such a stray is left out, but wouldn't be noticed in a complex with a ligand, which nearly always has only one. In 189 reactions with no outer waters, ωB97M-V/def2-QZVPPD was 2.9 kJ/mol from the main method on average (4.2% of their free energies' mean size). In 189 reactions with no outer waters, ωB97M-V by Psi4 was 0.9 kJ/mol from the main method on average (1.3% of their free energies' mean size).", "runs": "The runs below include those on rival forms, whose warnings needn't apply to the forms that are used."}, "results": [{"model": "with 12 outer waters", "equation": "[ZrF₃(H₂O)₅]⁺ + F⁻ ⇌ [ZrF₄(H₂O)₄] + H₂O", "known_error": "Against 553 binding constants that were measured, or follow from measured constants, ωB97M-V's values with 12 outer waters were 2.5 powers of ten off on average (50% of their mean size), with a mean error of +1.8. The other methods' average misses were: PBE0-D3(BJ) 3.3, r²SCAN-D4 2.9, CCSD(T) 2.5 (on 131). Between like-charged cases that differ only in the ion or the ligand, the 2741 changes were off by 67% of their measured mean size, and 92% of the 1754 of a power of ten or more had the right sign. Within one oxidation state, the 2708 changes were off by 67% of their measured mean size, and 92% of the 1736 of a power of ten or more had the right sign. The check of ωB97M-V, whose marks were 2 powers of ten, 50% and 85%, was missed. For the 270 with a ligand that we class, like this one, as binding by one donor, the mean error was +0.3, with a standard deviation of 1.9. For the 47 with this case's charges, the mean error was +0.0, with a standard deviation of 2.1. For the 8 with this ion, the mean error was −1.1, with a standard deviation of 2.5. For the 44 with this ligand, the mean error was +0.1, with a standard deviation of 1.5.", "scatter": "Independent searches of one solute's outer waters scatter by about 6 kJ/mol, which here is a standard deviation of about 1.5 in the value.", "log₁₀ K of binding": {"ωB97M-V": 6.8, "PBE0-D3(BJ)": 7.4, "r²SCAN-D4": 7.4, "CCSD(T)": 8.6}, "agreement": "The 4 methods agree in sign, and span 1.8, or 26% of ωB97M-V's value. They share the structures and the model of the water, whose errors aren't in that spread."}, {"model": "with no outer waters", "equation": "[ZrF₃(H₂O)₅]⁺ + F⁻ ⇌ [ZrF₄(H₂O)₄] + H₂O", "known_error": "Against 553 binding constants that were measured, or follow from measured constants, ωB97M-V's values with no outer waters were 9.3 powers of ten off on average (185% of their mean size), with a mean error of +9.3. The other methods' average misses were: PBE0-D3(BJ) 10.0, r²SCAN-D4 10.1, LC-ωPBE-D3(BJ) 10.4, CCSD(T) 9.1 (on 188). Between like-charged cases that differ only in the ion or the ligand, the 2741 changes were off by 121% of their measured mean size, and 93% of the 1754 of a power of ten or more had the right sign. Within one oxidation state, the 2708 changes were off by 120% of their measured mean size, and 93% of the 1736 of a power of ten or more had the right sign. The check of ωB97M-V, whose marks were 2 powers of ten, 50% and 85%, was missed. For the 270 with a ligand that we class, like this one, as binding by one donor, the mean error was +6.9, with a standard deviation of 5.1. For the 47 with this case's charges, the mean error was +7.4, with a standard deviation of 4.2. For the 8 with this ion, the mean error was +14.1, with a standard deviation of 4.7. For the 44 with this ligand, the mean error was +14.4, with a standard deviation of 3.7.", "log₁₀ K of binding": {"ωB97M-V": 21.8, "PBE0-D3(BJ)": 21.7, "r²SCAN-D4": 22.8, "LC-ωPBE-D3(BJ)": 20.9, "CCSD(T)": 23.7}, "agreement": "The 5 methods agree in sign, and span 2.8, or 13% of ωB97M-V's value. They share the structures and the model of the water, whose errors aren't in that spread.", "in_another_continuum": {"ωB97M-V in C-PCM": 26.5}}], "free_energy's_parts_kJ_per_mol": {"ωB97M-V energy in a vacuum": -793.4, "ωB97M-V SMD solvation": 669.7, "B3LYP-D4 nuclear motion, with spin and symmetry": -0.9, "total with no outer waters": -124.6, "ωB97M-V change to the model with outer waters": 85.7, "total with 12 outer waters": -38.9}, "species": [{"species": "[ZrF₃(H₂O)₅]⁺", "spin": "singlet", "coordination_number": 8, "shape": "distorted square antiprismatic", "bonds_to_the_centre": [{"donor": "F", "B3LYP-D4_lengths_Å": [1.981, 1.984, 1.996], "ωB97M-V_bond_orders": [0.69, 0.69, 0.67]}, {"donor": "H₂O", "B3LYP-D4_lengths_Å": [2.309, 2.334, 2.342, 2.404, 2.426], "ωB97M-V_bond_orders": [0.31, 0.3, 0.3, 0.27, 0.25]}], "ωB97M-V_charges_e": {"Zr": 1.86, "F, on average": -0.57, "H₂O, on average": 0.17}, "most_positive_proton": {"on": "O", "ωB97M-V_charge_e": 0.441, "B3LYP-D4_bond_length_Å": 0.972}, "ωB97M-V_levels_eV": {"highest filled": -12.188, "lowest empty": 0.433}, "ωB97M-V_dipole_D": 20.66, "ωB97M-V_SMD_solvation_energy_kJ_per_mol": -482.0, "CCSD_T1_diagnostic": 0.0152, "B3LYP-D4_zero_point_energy_kJ_per_mol": 341.3, "symmetry_number": 1, "searched": {"relaxations by the learned potential": 352, "constitutions ranked by DFT": 19, "forms that DFT began to relax": 9}, "other_forms": [{"form": "[ZrF₃(H₂O)₄]⁺", "spin": "singlet", "shape": "capped trigonal prismatic", "donors": {"F": 3, "H₂O": 4}, "free_energy_above_it_with_no_outer_waters_kJ_per_mol": {"ωB97M-V": -7.9, "PBE0-D3(BJ)": -15.0, "r²SCAN-D4": -7.5, "LC-ωPBE-D3(BJ)": -14.9}}, {"form": "[ZrF₃(H₂O)₃]⁺", "spin": "singlet", "shape": "octahedral", "donors": {"F": 3, "H₂O": 3}, "free_energy_above_it_with_no_outer_waters_kJ_per_mol": {"ωB97M-V": -10.3, "PBE0-D3(BJ)": -21.9, "r²SCAN-D4": -6.5, "LC-ωPBE-D3(BJ)": -23.7}}], "forms_compared_with_outer_waters": {"about": "Each is from its own search, and as DFT left it. Their free energies are by ωB97M-V and the learned potential's vibrations, and are unsure by about 10 kJ/mol. ", "forms": [{"form": "[ZrF₃(H₂O)₅]⁺", "spin": "singlet", "shape": "square antiprismatic", "donors": {"F": 3, "H₂O": 5}, "free_energy_kJ_per_mol": 0}, {"form": "[ZrF₃(H₂O)₄]⁺", "spin": "singlet", "shape": "capped trigonal prismatic", "donors": {"F": 3, "H₂O": 4}, "free_energy_kJ_per_mol": 13}]}, "its_clusters_with_outer_waters": [{"hydrogen_bonds_given_to_the_outer_waters": 10, "hydrogen_bonds_taken_from_them": 3, "ωB97M-V_charge_on_them_e": 0.53, "B3LYP-D4_bonds_to_the_centre_Å": {"F": [2.032, 2.039, 2.053], "H₂O": [2.277, 2.295, 2.309, 2.316, 2.322]}, "ωB97M-V_chemical_potential_less_that_with_no_outer_waters_kJ_per_mol": -35.5}]}, {"species": "F⁻", "spin": "singlet", "ωB97M-V_most_negative_donor's_charge_e": -1.0, "ωB97M-V_levels_eV": {"highest filled": -10.196, "lowest empty": 3.901}, "ωB97M-V_dipole_D": 0.0, "ωB97M-V_SMD_solvation_energy_kJ_per_mol": -358.7, "CCSD_T1_diagnostic": 0.0207, "B3LYP-D4_zero_point_energy_kJ_per_mol": 0.0, "symmetry_number": 1, "its_clusters_with_outer_waters": [{"hydrogen_bonds_given_to_the_outer_waters": 0, "hydrogen_bonds_taken_from_them": 5, "ωB97M-V_charge_on_them_e": -0.36, "ωB97M-V_chemical_potential_less_that_with_no_outer_waters_kJ_per_mol": -73.5}, {"hydrogen_bonds_given_to_the_outer_waters": 0, "hydrogen_bonds_taken_from_them": 4, "ωB97M-V_charge_on_them_e": -0.35, "ωB97M-V_chemical_potential_less_that_with_no_outer_waters_kJ_per_mol": -68.4}, {"hydrogen_bonds_given_to_the_outer_waters": 0, "hydrogen_bonds_taken_from_them": 4, "ωB97M-V_charge_on_them_e": -0.33, "ωB97M-V_chemical_potential_less_that_with_no_outer_waters_kJ_per_mol": -70.5}]}, {"species": "[ZrF₄(H₂O)₄]", "spin": "singlet", "coordination_number": 8, "shape": "dodecahedral", "bonds_to_the_centre": [{"donor": "F", "B3LYP-D4_lengths_Å": [2.008, 2.009, 2.012, 2.012], "ωB97M-V_bond_orders": [0.63, 0.62, 0.62, 0.62]}, {"donor": "H₂O", "B3LYP-D4_lengths_Å": [2.397, 2.4, 2.425, 2.427], "ωB97M-V_bond_orders": [0.27, 0.27, 0.25, 0.25]}], "ωB97M-V_charges_e": {"Zr": 1.85, "F, on average": -0.61, "H₂O, on average": 0.15}, "most_positive_proton": {"on": "O", "ωB97M-V_charge_e": 0.429, "B3LYP-D4_bond_length_Å": 0.971}, "ωB97M-V_levels_eV": {"highest filled": -11.887, "lowest empty": 0.57}, "ωB97M-V_dipole_D": 4.53, "ωB97M-V_SMD_solvation_energy_kJ_per_mol": -140.2, "CCSD_T1_diagnostic": 0.0146, "B3LYP-D4_zero_point_energy_kJ_per_mol": 279.5, "symmetry_number": 4, "searched": {"relaxations by the learned potential": 352, "constitutions ranked by DFT": 15, "forms that DFT began to relax": 9}, "other_forms": [{"form": "[ZrF₄(H₂O)₂]", "spin": "singlet", "shape": "octahedral", "donors": {"F": 4, "H₂O": 2}, "free_energy_above_it_with_no_outer_waters_kJ_per_mol": {"ωB97M-V": -24.8, "PBE0-D3(BJ)": -37.6, "r²SCAN-D4": -21.9, "LC-ωPBE-D3(BJ)": -39.7}}, {"form": "[ZrF₄(H₂O)₃]", "spin": "singlet", "shape": "capped octahedral", "donors": {"F": 4, "H₂O": 3}, "free_energy_above_it_with_no_outer_waters_kJ_per_mol": {"ωB97M-V": 0.6, "PBE0-D3(BJ)": -8.0, "r²SCAN-D4": -0.5, "LC-ωPBE-D3(BJ)": -7.3}}], "B3LYP-D4_harmonic_wavenumbers_cm⁻¹": "77 101 116 122 138 152 156 165 176 178 189 207 212 216 223 228 240 257 264 273 279 438 457 470 478 484 492 498 527 566 581 584 598 1563 1564 1571 1574 3746 3747 3752 3754 3824 3824 3831 3832", "B3LYP-D4_atoms_Å": "Zr 0.000 0.000 0.000; F -1.440 1.376 0.266; F 0.800 0.499 -1.773; F 0.425 -0.116 1.963; F 0.288 -1.971 -0.287; O 2.403 -0.259 0.203; O -1.921 -1.153 0.932; O 1.075 2.105 0.399; O -1.631 -0.499 -1.688; H 2.021 1.990 0.585; H -1.700 -2.024 1.301; H -2.353 -1.043 -1.331; H 2.826 -0.653 -0.577; H 0.716 2.598 1.154; H -1.283 -0.992 -2.449; H -2.368 -0.671 1.646; H 2.668 -0.815 0.954", "forms_compared_with_outer_waters": {"about": "Each is from its own search, and as DFT left it. Their free energies are by ωB97M-V and the learned potential's vibrations, and are unsure by about 10 kJ/mol. ", "forms": [{"form": "[ZrF₄(H₂O)₄]", "spin": "singlet", "shape": "dodecahedral", "donors": {"F": 4, "H₂O": 4}, "free_energy_kJ_per_mol": 0}, {"form": "[ZrF₄(H₂O)₂]", "spin": "singlet", "shape": "octahedral", "donors": {"F": 4, "H₂O": 2}, "free_energy_kJ_per_mol": 21}]}, "its_clusters_with_outer_waters": [{"hydrogen_bonds_given_to_the_outer_waters": 6, "hydrogen_bonds_taken_from_them": 4, "ωB97M-V_charge_on_them_e": 0.21, "B3LYP-D4_bonds_to_the_centre_Å": {"F": [2.025, 2.031, 2.032, 2.035], "H₂O": [2.366, 2.37, 2.375, 2.38]}, "ωB97M-V_chemical_potential_less_that_with_no_outer_waters_kJ_per_mol": -29.7}], "the_first_cluster's_B3LYP-D4_atoms_Å": "Zr 0.000 0.000 0.000; F -1.799 0.943 -0.006; F 0.715 0.725 -1.759; F 0.185 0.075 2.015; F 0.898 -1.818 -0.171; O 2.298 0.385 0.412; O -1.556 -1.570 0.869; O 0.406 2.295 0.428; O -1.190 -1.056 -1.771; H 1.344 2.510 0.315; H -1.148 -2.433 1.135; H -1.655 -1.855 -1.478; H 2.931 -0.331 0.167; H 0.173 2.603 1.345; H -0.587 -1.327 -2.507; H -1.979 -1.236 1.697; H 2.517 0.619 1.347; O 3.060 0.944 2.995; H 2.346 1.144 3.650; H 3.724 1.641 3.104; O -0.500 -0.725 5.149; H -1.274 -0.678 4.541; H 0.110 -1.349 4.703; O -2.588 -0.598 3.275; H -2.712 0.355 3.016; H -3.462 -0.909 3.555; O 3.794 -1.746 2.721; H 3.644 -0.787 2.875; H 3.922 -1.812 1.752; O 1.102 -2.123 3.276; H 0.787 -1.330 2.787; H 2.078 -2.117 3.123; O -0.294 3.087 2.926; H 0.179 2.573 3.630; H -0.199 4.022 3.162; O 0.831 -1.291 -3.632; H 1.458 -1.920 -3.216; H 1.010 -0.449 -3.167; O 4.132 -1.615 -0.112; H 3.732 -2.159 -0.830; H 4.997 -1.329 -0.445; O 0.992 1.504 4.728; H 1.232 1.884 5.587; H 0.425 0.709 4.929; O -2.753 1.934 2.328; H -2.504 1.641 1.424; H -1.948 2.407 2.638; O 2.497 -2.886 -1.957; H 1.825 -2.627 -1.281; H 2.459 -3.853 -2.011; O -0.468 -3.867 1.900; H 0.194 -3.344 2.421; H 0.056 -4.389 1.274"}], "run_times": ["a search by a learned potential (OrbMol-v2, with a cheap continuum), with single points by B3LYP-D4 in C-PCM water in PySCF, 3 runs (3 to 22 atoms): 18 to 188 s each on 8 vCPUs (AMD EPYC, Intel Xeon).", "relaxation of the likeliest forms by B3LYP-D4 in C-PCM water, in PySCF, 3 runs (17 to 22 atoms): 156 to 581 s each on 8 vCPUs (AMD EPYC).", "a search by a learned potential (OrbMol-v2, with a cheap continuum), with single points and forces by B3LYP-D4 in C-PCM water in PySCF, 2 runs (17 to 22 atoms): 273 to 348 s each on 8 vCPUs (AMD EPYC, Intel Xeon).", "relaxation of the likeliest forms by B3LYP-D4 in C-PCM water, in PySCF (3 atoms): 17 s on 4 vCPUs (AMD EPYC).", "vibrations by B3LYP-D4 in C-PCM water, in PySCF, 2 runs (3 to 11 atoms): 5 to 256 s each on 4 vCPUs (AMD EPYC).", "def2-TZVPD single points in PySCF, in four functionals in SMD water, and in ωB97M-V also in C-PCM and a vacuum, 10 runs (1 to 19 atoms): 8 to 500 s each on 4 vCPUs (AMD EPYC, Intel Xeon).", "vibrations by B3LYP-D4 in C-PCM water, in PySCF, 5 runs (13 to 19 atoms): 129 to 506 s each on 16 vCPUs (AMD EPYC, Intel Xeon).", "a search of outer waters by a learned potential (OrbMol-v2, with a cheap continuum), 7 runs (37 to 55 atoms): 409 to 1,632 s each on 32 vCPUs (AMD EPYC).", "relaxation with outer waters by B3LYP-D4 in C-PCM water, in PySCF, 11 runs (37 to 55 atoms): 219 to 909 s each on 16 vCPUs (AMD EPYC, Intel Xeon).", "a search of outer waters by a learned potential (OrbMol-v2, with a cheap continuum), with a closed-shell stand-in for the centre, 4 runs (47 to 55 atoms): 945 to 1,563 s each on 32 vCPUs (AMD EPYC, Intel Xeon).", "def2-TZVPD single points in PySCF, in three functionals in SMD water, 3 runs (47 to 53 atoms): 830 to 1,256 s each on 16 vCPUs (AMD EPYC, Intel Xeon).", "def2-TZVPD single points in PySCF, in three functionals in SMD water (55 atoms): 959 s on 32 vCPUs (AMD EPYC).", "vibrations with outer waters by B3LYP-D4 in C-PCM water, in PySCF, 7 runs (37 to 55 atoms): 590 to 2,857 s each on 32 vCPUs (AMD EPYC).", "single point by B3LYP-D4 in C-PCM water, in PySCF (1 atoms): 10 s on 4 vCPUs (AMD EPYC).", "def2-TZVPD single points in PySCF, in three functionals in SMD water, 3 runs (37 atoms): 510 to 528 s each on 8 vCPUs (AMD EPYC)."]}